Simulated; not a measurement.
{"formula": "SnGeS3", "space_group": "P2_1/c", "property": "point defect", "of": {"defect": "interstitial S"}, "method": {"name": "HSE06 supercell at one k-point, with the atoms held where r²SCAN+rVV10 left them after a search in PBEsol, and corrected for its size", "program": "VASP 6.6.1, with our DFT code for the band gap and the permittivities, and pydefect 0.10.1 for the correction"}, "notes": ["Charges from +2 to −2 were calculated, in a supercell of 60 atoms whose images lie 10.1 Å apart. There, at one mean-value k-point, away from Γ, VASP relaxed 16 defect structures with PBEsol, and then, with r²SCAN+rVV10, the best at each charge that the defect held. A relaxation stops, often at its first step in the second functional, once it is predicted to gain under 4 meV more in the first or 8 meV in the second, and that gain is counted. One that runs out of steps may have up to 50 meV left. The size correction (after Kumagai and Oba) uses a static permittivity of 9 to 57 by axis.", "VASP then ran HSE06 on six of the defect's structures and on the perfect cell, with the atoms held. Those are the states that were stable in r²SCAN or might become so, and the hybrid hasn't tested any other charge. The valence-band top is the perfect cell's highest level, moved by r²SCAN's step from its k-point to the true top, and the gap of 2.2 eV is HSE06's by our DFT code. These values leave out spin–orbit coupling, which hardly changes the ground state's gap.", "Only its likeliest places were calculated, so a lower one may have been missed. Only the nearest neighbours are listed, so longer bonds may be left out.", "The remaining notes are on the crystal's structure and ground state.", "The gap in r²SCAN+rVV10 is typically 20 to 30% too narrow, by our tests."], "caution": "Some of these results are doubtful; see the notes after them.", "structure": {"cell": {"a": 7.312, "b": 10.14, "c": 6.849, "beta": 105.2}, "sites": [["Sn", "4e", 0.1234, 0.0802, 0.2743], ["Ge", "4e", 0.3177, 0.7093, 0.4966], ["S", "4e", 0.0529, 0.6769, 0.9196], ["S", "4e", 0.2225, 0.5054, 0.415], ["S", "4e", 0.4907, 0.2159, 0.6873]], "relaxed_in": "r²SCAN+rVV10", "starting_structure": "a measured one from the Crystallography Open Database"}, "values": {"host_band_gap_eV": 2.17, "stable_charges": null, "transition_levels": [{"charges": "+2/0", "above_valence_band_eV": 0.32, "below_conduction_band_eV": 1.84}, {"charges": "0/-2", "above_valence_band_eV": 0.95, "below_conduction_band_eV": 1.21}]}, "ground_state": {"method": "r²SCAN+rVV10", "program": "our DFT code", "energy_above_hull_meV_per_atom": 0, "magnetic_order": "none"}, "notes_on_the_results": {"notes": ["The study in r²SCAN has these doubts. A separate search, for the crystal's doping limits, found this defect lower, with a formation energy at the valence-band top of 4.89 eV at a charge of −3. So which charges are stable isn't settled, nor is any level or energy that this undercuts. The hybrid ran only on its structures, so a level beside a charge of −3 isn't settled here either.", "As the Fermi level rises through the gap, the defect's charge seems to go from +2 to 0, then −2. (+2/0) lies 0.32 eV above the valence-band top and 1.84 eV below the conduction-band bottom. It takes more than one electron at once, but there the charge +1 lies 0.02 eV higher, so near that a negative U isn't shown. (0/−2) lies 0.95 eV above the valence-band top and 1.21 eV below the conduction-band bottom. It takes more than one electron at once (negative U), and there the charge −1 lies 0.45 eV higher.", "Counting from the valence-band top, the study from r²SCAN+rVV10's energies, in the same gap, has (+2/0) at 0.32 eV; (0/−2) at 0.85 eV.", "At a charge of −2, it has 1 Ge at 2.30 Å and 2 Sn at 2.63 to 2.74 Å, and one S atom has moved 0.9 Å away from it. At a charge of 0, it has 1 S at 2.02 Å. At a charge of +2, it has 1 S at 2.08 Å.", "The remaining notes are on the crystal's structure and ground state.", "Learned potentials relaxed some other structures of this formula and put them higher, and DFT didn't calculate them, so one may still be lower."], "on_the_method": {"known_error": "This sort of defect wasn't checked systematically, but donors' levels deeper than 0.1 eV were 0.3 eV from measured ones on average, and anion vacancies' 0.5 eV."}}, "run_times": {"this_property": ["Our DFT code, r²SCAN single point (20 atoms, 20 k-points): 8 s on 4 vCPUs (AMD EPYC).", "Our DFT code, r²SCAN single point (20 atoms, 90 k-points): 15 s on 16 vCPUs (AMD EPYC).", "Our DFT code, r²SCAN single point with band energies, 2 runs (20 atoms, 20 k-points): 9 s (bands at 30 k-points) and 16 s (bands at 78 k-points) on 16 vCPUs (AMD EPYC).", "Our DFT code, r²SCAN single point with band energies (20 atoms, 20 k-points, bands at 10 k-points): 10 s on 4 vCPUs (AMD EPYC).", "Our DFT code, HSE06 single point with band energies (20 atoms, 24 k-points, bands at 2 k-points): 2.1 min on 32 vCPUs (AMD EPYC).", "Our DFT code, r²SCAN single point with band energies (20 atoms, 40 k-points, bands at 4 k-points): 20 s on 4 vCPUs (AMD EPYC).", "Our DFT code, r²SCAN DFPT Γ-point phonons, permittivity and Born charges with their ground state (20 atoms, 32 k-points, further k-points of its own for the field's response): 88 s on 16 vCPUs (AMD EPYC).", "Our DFT code, r²SCAN DFPT Γ-point phonons with their ground state (20 atoms, 120 k-points): 2.5 min on 16 vCPUs (AMD EPYC).", "pydefect, finite-size charge corrections, 27 runs: 2 to 9 s each on 4 vCPUs (AMD EPYC), summing to 1.7 min.", "Its runs, timed or not, include those on the perfect crystal, and the semilocal search for the defect's structures."]}}